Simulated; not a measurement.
{"formula": "Pb2(HF2)(PF6)F2", "space_group": "P-1", "property": "electronic permittivity and Born charges", "method": {"name": "HSE06 perturbation theory, with the ions held, on the structure from r²SCAN+rVV10", "program": "dft", "known_error": "In our tests of HSE06 on 19 crystals without moments, the electronic permittivity was typically 2% from the measured one, and at worst 35% too low, but no tested crystal was molecular or hydrogen-bonded."}, "notes": ["The indices and the reflectance, at normal incidence, hold well below the gap and above the vibrations, and the polarisability is by Clausius and Mossotti's relation. A single permittivity is a mean over directions, and the single index and the reflectance follow from the mean electronic permittivity. The principal indices are listed lowest first, and the birefringence is their spread.", "Tensors have x along a and y in the plane of a and b, and a Born tensor is that of the atom at its site's listed position, with a row for each direction of the field. An element's sites are numbered in the structure's order.", "The structure's stability wasn't tested in HSE06.", "The values leave out spin–orbit coupling.", "The remaining notes are on the crystal's structure and ground state.", "Without spin–orbit coupling, the gap in r²SCAN+rVV10 of a halide of Tl or Pb is typically about 10% too narrow.", "With spin–orbit coupling a gap in r²SCAN+rVV10 is usually too narrow, so it needn't be nearer the real one than the gap without."], "structure": {"cell": {"a": 4.527, "b": 4.704, "c": 8.717, "alpha": 86.41, "beta": 76.56, "gamma": 81.91}, "sites": [["Pb", "2i", 0.3289, 0.5304, 0.3093], ["P", "1a", 0, 0, 0], ["H", "1f", 0.5, 0, 0.5], ["F", "2i", 0.073, 0.1007, 0.1599], ["F", "2i", 0.1565, 0.2634, 0.9011], ["F", "2i", 0.2126, 0.5209, 0.5842], ["F", "2i", 0.3253, 0.797, 0.963], ["F", "2i", 0.392, 0.0253, 0.3936]], "relaxed_in": "r²SCAN+rVV10", "starting_structure": "a calculated one from the Materials Project"}, "values": {"electronic_permittivity": 2.5, "refractive_index": 1.58, "principal_refractive_indices": [1.553, 1.582, 1.604], "birefringence": 0.05, "reflectance_below_the_gap": 0.05, "electronic_polarisability_Å3_per_formula_unit": 14.2, "electronic_permittivity_tensor": [[2.55, 0.02, 0.04], [0.02, 2.44, -0.03], [0.04, -0.03, 2.5]], "born_charges_e": [{"site": "Pb", "mean": 3.08, "tensor": [[3.28, 0.17, -0.01], [0.2, 2.97, -0.11], [0.03, -0.09, 3.0]]}, {"site": "P", "mean": 4.35, "tensor": [[4.21, 0.06, 0.27], [-0.17, 4.21, -0.12], [-0.1, -0.25, 4.62]]}, {"site": "H", "mean": 0.95, "tensor": [[1.02, -0.1, 0.84], [-0.16, 0.37, -0.18], [0.84, -0.11, 1.45]]}, {"site": "F1", "mean": -1.01, "tensor": [[-0.87, -0.13, -0.39], [-0.09, -0.89, -0.17], [-0.35, -0.19, -1.27]]}, {"site": "F2", "mean": -1.01, "tensor": [[-0.95, -0.27, 0.18], [-0.24, -1.05, 0.37], [0.25, 0.44, -1.04]]}, {"site": "F3", "mean": -1.45, "tensor": [[-2.16, -0.04, 0.03], [0, -0.57, 0.04], [0, 0.05, -1.63]]}, {"site": "F4", "mean": -1.0, "tensor": [[-1.06, 0.36, 0.12], [0.38, -0.95, -0.13], [0.19, -0.14, -0.97]]}, {"site": "F5", "mean": -1.26, "tensor": [[-0.85, -0.08, -0.49], [-0.09, -1.8, 0.15], [-0.49, 0.11, -1.12]]}]}, "ground_state": {"method": "r²SCAN+rVV10", "program": "dft", "energy_above_hull_meV_per_atom": 0, "magnetic_order": "none"}, "notes_on_the_results": {"notes": ["Light that passes straight through the layers has indices of 1.560 and 1.598, which differ by 0.038."]}, "run_times": {"this_property": ["HSE06 single point (14 atoms, 18 k-points): 8 s on 16 vCPUs (AMD EPYC).", "HSE06 DFPT permittivity and Born charges with their ground state (14 atoms, 18 k-points, further k-points of its own for the field's response): 42 s on 16 vCPUs (AMD EPYC).", "Together these used 13 vCPU-minutes."]}}